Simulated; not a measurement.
{"formula": "CaSc4Te6", "space_group": "Cmcm", "property": "Bader charges", "method": {"name": "r²SCAN+rVV10, with Bader's analysis of the density", "program": "our DFT code", "known_error": "In our tests on over 100 crystals, our DFT code's and VASP's mean charges of an element differed by 0.01 e in the median, and by about 0.3 e at most, in perchlorates, where our DFT code's match a calculation with all the electrons."}, "notes": ["Sites are numbered by element in the order of the structure's list, and are given only where an element's atoms differ by 0.05 e or more.", "A Bader charge is not an oxidation state: in a salt it's usually smaller, and in an alloy it also counts how the atoms share the space.", "Our own script averages the atoms' charges, and gives any maximum of the density on a bond between two like atoms of a non-metal or metalloid to those atoms.", "Electrons between the atoms, as in an electride, count as an atom's unless the density has a maximum there.", "The values leave out spin–orbit coupling."], "structure": {"cell": {"a": 4.156, "b": 13.687, "c": 21.507}, "sites": [["Ca", "4c", 0, 0.1568, 0.25], ["Sc", "8f", 0, 0.091, 0.6268], ["Sc", "8f", 0, 0.3594, 0.5378], ["Te", "4a", 0, 0, 0], ["Te", "4c", 0, 0.8265, 0.25], ["Te", "8f", 0, 0.2704, 0.0867], ["Te", "8f", 0, 0.4525, 0.6595]], "relaxed_in": "r²SCAN+rVV10", "starting_structure": "a calculated one from the Alexandria database"}, "values": {"mean_charges_e": {"Ca": 1.48, "Sc": 1.61, "Te": -1.32}, "charges_of_unlike_sites_e": {"Sc1": 1.64, "Sc2": 1.58, "Te1": -1.43, "Te2": -1.22, "Te3": -1.37, "Te4": -1.26}, "mean_basin_volumes_Å3": {"Ca": 14.9, "Sc": 12.2, "Te": 40.3}}, "ground_state": {"method": "r²SCAN+rVV10", "program": "our DFT code", "energy_above_hull_meV_per_atom": 63, "magnetic_order": "none"}, "run_times": {"this_property": ["Our DFT code, r²SCAN+rVV10 single point with Bader charges (22 atoms, 160 k-points): 81 s on 16 vCPUs (Intel Xeon)."]}}